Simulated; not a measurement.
{"formula": "InGa3O6", "space_group": "Cm", "property": "electric field gradients and quadrupole couplings", "method": {"name": "r²SCAN", "program": "dft", "known_error": "In our tests on 74 crystals, 83 quadrupole couplings of various elements lay typically 10% from the measured ones, and within 25% four times in five, though small ones can be far off."}, "notes": ["The gradients are for atoms at rest. Vzz is the tensor's principal value of largest size. A coupling is the size of eQVzz/h, for the isotope's tabulated quadrupole moment Q (Stone, IAEA, INDC(NDS)-0833, 2021). A site's number counts its element's sites in the structure's order.", "Spin–orbit coupling is left out, which can move the gradients at and beside In. In our tests it moved some heavy elements' by next to nothing, and Bi's in Bi₂Se₃ by over half.", "The remaining notes are on the crystal's structure and ground state.", "The gap of an oxide of Zn, Cd, In or tetravalent Sn in r²SCAN is often half the real one."], "caution": "Some of these results are doubtful; see the notes after them.", "values": {"sites": {"In": {"Vzz_1e21_V_per_m2": -3.29, "asymmetry": 0.06, "isotope": "115In", "quadrupole_coupling_size_MHz": 61.3, "highest_NQR_line_MHz": 10.2}, "Ga1": {"Vzz_1e21_V_per_m2": 11.2, "asymmetry": 0.4, "Vzz_axis": "at 89° to its shortest bond (to O)", "isotope": "69Ga", "quadrupole_coupling_size_MHz": 46.5, "highest_NQR_line_MHz": 23.9}, "Ga2": {"Vzz_1e21_V_per_m2": 5.58, "asymmetry": 0.45, "Vzz_axis": "at 89° to its shortest bond (to O)", "isotope": "69Ga", "quadrupole_coupling_size_MHz": 23.1, "highest_NQR_line_MHz": 11.9}, "Ga3": {"Vzz_1e21_V_per_m2": -15.1, "asymmetry": 0.46, "Vzz_axis": "towards a neighbouring O", "isotope": "69Ga", "quadrupole_coupling_size_MHz": 62.4, "highest_NQR_line_MHz": 32.3}, "O1": {"Vzz_1e21_V_per_m2": 6.54, "asymmetry": 0.27, "isotope": "17O", "quadrupole_coupling_size_MHz": 4.05, "highest_NQR_line_MHz": 1.2}, "O2": {"Vzz_1e21_V_per_m2": -3.83, "asymmetry": 0.52, "isotope": "17O", "quadrupole_coupling_size_MHz": 2.37, "highest_NQR_line_MHz": 0.679}, "O3": {"Vzz_1e21_V_per_m2": -10.0, "asymmetry": 0.2, "isotope": "17O", "quadrupole_coupling_size_MHz": 6.19, "highest_NQR_line_MHz": 1.84}, "O4": {"Vzz_1e21_V_per_m2": 9.06, "asymmetry": 0.89, "isotope": "17O", "quadrupole_coupling_size_MHz": 5.61, "highest_NQR_line_MHz": 1.51}, "O5": {"Vzz_1e21_V_per_m2": 3.74, "asymmetry": 0.16, "isotope": "17O", "quadrupole_coupling_size_MHz": 2.31, "highest_NQR_line_MHz": 0.691}, "O6": {"Vzz_1e21_V_per_m2": -7.63, "asymmetry": 0.42, "isotope": "17O", "quadrupole_coupling_size_MHz": 4.72, "highest_NQR_line_MHz": 1.37}}}, "structure": {"cell": {"a": 11.506, "b": 3.174, "c": 6.763, "beta": 109.02}, "sites": [["In", "2a", 0, 0, 0], ["Ga", "2a", 0.2506, 0, 0.656], ["Ga", "2a", 0.4943, 0, 0.5226], ["Ga", "2a", 0.7876, 0, 0.2452], ["O", "2a", 0.3602, 0, 0.9164], ["O", "2a", 0.3065, 0, 0.4133], ["O", "2a", 0.6669, 0, 0.5822], ["O", "2a", 0.6329, 0, 0.074], ["O", "2a", 0.9572, 0, 0.291], ["O", "2a", 0.9924, 0, 0.6826]], "relaxed_in": "r²SCAN", "starting_structure": "a calculated one from the Alexandria database"}, "ground_state": {"method": "r²SCAN", "program": "dft", "energy_above_hull_meV_per_atom": 96, "magnetic_order": "none"}, "notes_on_the_results": {"notes": ["By Löwdin's projections, Ga1's p orbital along the axis of Vzz holds 0.37 electrons, and the two across it 0.42 each on average; Ga2's p orbital along the axis of Vzz holds 0.40 electrons, and the two across it 0.43 each on average; Ga3's p orbital along the axis of Vzz holds 0.44 electrons, and the two across it 0.38 each on average. These counts move charge from anions to cations, so they compare only between sites with like neighbours, and to about 0.03 electron. In our tests an imbalance of under 0.2 electron followed the gradient poorly.", "Where the asymmetry is near 1, Vzz's sign and axis say little.", "The remaining notes are on the crystal's structure and ground state.", "The crystal's relaxation moved far from the starting structure."]}, "run_times": {"this_property": ["r²SCAN single point with electric field gradients (10 atoms, 392 k-points): 17 s on 4 vCPUs (AMD EPYC).", "r²SCAN single point (10 atoms, 392 k-points): 24 s on 4 vCPUs (AMD EPYC).", "Together these used 2.7 vCPU-minutes."]}}